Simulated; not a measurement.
{"film": "amorphous In–Ga–Zn oxide (In:Ga:Zn = 2:1:1)", "defect": "an oxygen vacancy", "method": "Plane-wave PAW DFT in VASP 6.6.1, with the potentials In_d, Ga_d_GW, Zn, O and H, at 450 eV, in a periodic amorphous cell of about 72 metal atoms, made self-consistent at the one k-point (¼, ¼, ¼). Each run begins with a rough one in PBEsol, which in a charged cell gives a BRMIX warning, as it starts from neutral atoms. Every run is a single point at a structure that r²SCAN relaxed in our DFT code, in a cell that a learned potential had quenched. A defect's structure is a minimum from a search about one site. It needn't be the lowest there, nor its charge the stable one. The cell has one defect for about 100 O, and a uniform background cancels any charge. Its O are matched to the perfect film's by the least movement, which also names any vacant site, and a distance from the defect is from the nearest of that site and its H. The O K edge is the absorption of X-rays by one O's 1s electron, in the dipole approximation, as the mean of three polarisations. The cell is made self-consistent, without spin, with a whole 1s electron or half of one taken from that O and from the cell, in the meta-GGA r²SCAN or LAK. With that density held, the empty levels are found at four special k-points. A line's energy is its level, plus the cost in total energy of the whole hole in the same functional, plus one constant for each method, which puts crystalline ZnO's highest peak at 537.6 eV, the median of seven published spectra, which span 1.1 eV. Lines are Gaussians, 1 eV wide at half height, and there are no vibrations or excitations of a second electron. Everything is for 528 to 548 eV. The edge is where the cross-section first reaches 0.25 Mb, the mean energy is weighted by it, and a peak is a maximum that stands out by 3% of the highest. An initial-state shift is the depth of r²SCAN's 1s level with no hole, less the mean in the perfect cell. For that, the levels of the half of the atoms that lie furthest from the defect are aligned with the perfect cell's. The O is the hydroxyl's, or at a vacancy the one within 4 Å whose level the vacancy changes most, up or down. It's compared with the O at the same site of the perfect film. A film's spectrum would be the mean over all its O. The initial-state shifts aren't corrected for the charged defect's periodic images or background. In, Ga and Zn count as bonded to O within 2.65, 2.35 and 2.5 Å, and to H within 2.45, 2.2 and 2.25, and H to O within 1.3.", "film's_making": "The film is modelled by 8 cubic, periodic and stoichiometric cells of 171 atoms, with no surface and no hydrogen of their own. A learned potential cooled each from a melt, at 10 K/ps from 1,900 to 700 K, at no pressure. r²SCAN relaxed the cells to zero pressure, though a cube keeps a shear stress of about 1 GPa, and aged them: it put a vacancy (neutral, and +2) or a proton at each O, or a hydride beside each metal atom, relaxed, undid that and relaxed again, and kept any form that was over 0.04 eV lower with no O–O or metal–metal bond. A wider search can still find lower ones. A sputtered or ALD film isn't made so, and its structure may differ.", "known_errors": "At three sites in r²SCAN with a whole hole, a 3×3×3 mesh in place of the four k-points changed the cross-section by 1% on average, and moved the edge and peaks by at most 0.1 eV, though a faint peak can come or go. No larger cell was tried, and no second code has repeated a spectrum.", "lab_check": "Six measured peaks of crystalline β-Ga₂O₃, In₂O₃ and Mg(OH)₂ were compared with our nearest ones. On the scale that we had fixed beforehand, from the highest peaks of ZnO and MgO, r²SCAN's with a whole hole were 1.0 eV off on average, or 30% of the peaks' spacing, which misses our bar of 15%. That matched different peaks of MgO, so after seeing the spectra we set the scale here on ZnO alone. On it the miss is 0.5 eV (15%) with a whole hole in either functional, which is no fresh test. Half a hole does as well on the oxides, but gives no separate first peak in the hydroxide. The heights weren't checked, and we found no measured spectrum of a film like these or of a defect.", "series": "O K edges: oxygen vacancies in amorphous In–Ga–Zn oxide (In:Ga:Zn = 2:1:1)", "cell": {"name": "cell 3, site 146", "atoms_with_no_defect": "In36 Ga18 Zn18 O99", "side_Å": 13.0, "film's_density_g/cm³": 6.1}, "charge": "+2", "metals_about_the_vacant_site_in_the_perfect_film": "InGa2Zn", "atoms_within_4_Å_of_the_defect_or_described_below,_by_their_numbers_in_this_cell,_xyz_in_Å": "the vacant site: 0.00 0.00 0.00; O 102: 1.17 1.01 -0.27; Ga 44: 0.50 0.64 -1.93; Ga 46: 0.82 1.32 1.53; O 159: -1.00 1.32 1.76; In 18: -2.57 0.50 0.60; O 78: 0.69 -1.22 -2.36; O 76: -1.14 1.31 -2.47; Ga 36: 0.85 -2.68 -1.15; O 128: 2.24 0.16 2.06; O 108: -2.75 -0.97 -0.90; O 120: 2.27 -2.05 -0.11; Zn 56: 1.87 -1.69 1.79; Zn 70: 3.07 -0.30 -0.35; O 152: -2.28 -1.38 1.82; O 144: -0.43 -3.29 0.00; Zn 67: -2.20 -2.50 0.16; O 151: 0.48 -2.48 2.81; O 83: 1.67 1.24 -3.20; Zn 62: -2.18 2.83 -1.52; O 161: -1.13 3.77 -0.16", "about_this_form": ["A wider search in r²SCAN has since found a lower form at this site and charge.", "The film doesn't go back once this defect is undone, so its changes include a lasting rearrangement."], "O": "atom 108", "is": "the most changed O within 4 Å", "neighbours_(and_how_many_O_each_metal_has)": "Ga at 1.83 Å (4 O), Zn at 1.94 Å (4 O), In at 2.10 Å (5 O)", "from_the_defect_Å": 3.05, "in_the_perfect_film": "Ga at 1.82 Å (4 O), Zn at 1.91 Å (4 O), In at 2.18 Å (6 O)", "moved_from_there_Å": 0.17, "initial-state_shift_in_r²SCAN_eV": 0.15, "of_which_the_change_from_the_perfect_film_eV": 0.41, "absorption_in_the_perfect_film": {"cross-section_in_Mb_at_every_0.5_eV_from_528_eV": {"r²SCAN, whole hole": "0.00 0.00 0.00 0.00 0.00 0.02 0.05 0.14 0.29 0.49 0.69 0.81 0.85 0.85 0.87 0.89 0.76 0.65 0.71 0.82 0.93 0.90 0.75 0.63 0.56 0.51 0.49 0.44 0.36 0.31 0.29 0.28 0.27 0.27 0.29 0.32 0.37 0.41 0.39 0.35 0.36", "r²SCAN, half a hole": "0.00 0.00 0.00 0.00 0.02 0.05 0.10 0.18 0.28 0.44 0.63 0.77 0.79 0.74 0.85 0.95 0.84 0.76 0.79 0.92 1.13 1.15 1.00 0.88 0.80 0.75 0.68 0.55 0.45 0.41 0.36 0.33 0.32 0.32 0.33 0.38 0.45 0.44 0.39 0.39 0.43", "LAK, whole hole": "0.00 0.00 0.00 0.00 0.00 0.02 0.06 0.16 0.33 0.53 0.72 0.82 0.84 0.84 0.83 0.81 0.71 0.64 0.71 0.80 0.88 0.83 0.69 0.59 0.53 0.49 0.48 0.44 0.36 0.31 0.29 0.28 0.27 0.27 0.28 0.31 0.36 0.40 0.38 0.35 0.35"}, "peaks_in_eV_(and_Mb)": {"r²SCAN, whole hole": "535.3 (0.89), 538.2 (0.94), 546.5 (0.41)", "r²SCAN, half a hole": "533.8 (0.80), 535.4 (0.95), 538.3 (1.17), 546.1 (0.45)", "LAK, whole hole": "534.2 (0.85), 538.1 (0.88), 546.5 (0.40)"}, "edge_eV": {"r²SCAN, whole hole": 531.88, "r²SCAN, half a hole": 531.86, "LAK, whole hole": 531.79}, "mean_energy_eV": {"r²SCAN, whole hole": 538.47, "r²SCAN, half a hole": 538.76, "LAK, whole hole": 538.42}}, "absorption_with_the_defect": {"cross-section_in_Mb_at_every_0.5_eV_from_528_eV": {"r²SCAN, whole hole": "0.00 0.00 0.00 0.00 0.00 0.02 0.07 0.16 0.30 0.50 0.72 0.89 0.95 0.88 0.78 0.80 0.80 0.68 0.61 0.64 0.73 0.86 0.83 0.68 0.55 0.45 0.44 0.45 0.41 0.37 0.36 0.34 0.33 0.32 0.33 0.36 0.38 0.39 0.37 0.35 0.33", "r²SCAN, half a hole": "0.00 0.00 0.00 0.00 0.01 0.05 0.11 0.20 0.31 0.45 0.66 0.84 0.92 0.84 0.80 0.87 0.89 0.80 0.73 0.70 0.84 1.10 1.13 0.93 0.71 0.61 0.62 0.57 0.50 0.47 0.44 0.41 0.39 0.40 0.42 0.44 0.43 0.42 0.40 0.37 0.36", "LAK, whole hole": "0.00 0.00 0.00 0.00 0.00 0.03 0.08 0.17 0.34 0.58 0.80 0.93 0.93 0.80 0.72 0.75 0.76 0.65 0.58 0.61 0.71 0.83 0.78 0.65 0.53 0.44 0.42 0.43 0.41 0.37 0.34 0.33 0.33 0.32 0.33 0.35 0.38 0.38 0.36 0.34 0.32"}, "peaks_in_eV_(and_Mb)": {"r²SCAN, whole hole": "534.0 (0.95), 535.7 (0.82), 538.6 (0.87), 546.3 (0.39)", "r²SCAN, half a hole": "534.0 (0.92), 535.8 (0.90), 538.8 (1.16), 545.5 (0.44)", "LAK, whole hole": "533.7 (0.95), 535.8 (0.77), 538.6 (0.83), 546.3 (0.38)"}, "edge_eV": {"r²SCAN, whole hole": 531.85, "r²SCAN, half a hole": 531.73, "LAK, whole hole": 531.77}, "mean_energy_eV": {"r²SCAN, whole hole": 538.53, "r²SCAN, half a hole": 538.79, "LAK, whole hole": 538.45}}, "change_from_the_perfect_film_eV": {"edge": {"r²SCAN, whole hole": -0.03, "r²SCAN, half a hole": -0.13, "LAK, whole hole": -0.02}, "mean energy": {"r²SCAN, whole hole": 0.06, "r²SCAN, half a hole": 0.03, "LAK, whole hole": 0.03}}, "run_times": ["r²SCAN ground state, with core levels and field gradients, in VASP, 2 runs (170 to 171 atoms): 623 to 831 s each on 16 vCPUs (AMD EPYC, Intel Xeon).", "r²SCAN single point with a core hole, and its absorption at that density, in VASP, 2 runs (170 to 171 atoms): 1,896 to 2,087 s each on 16 vCPUs (AMD EPYC, Intel Xeon).", "r²SCAN single point with half a core hole, and its absorption at that density, in VASP, 2 runs (170 to 171 atoms): 1,642 to 2,177 s each on 16 vCPUs (AMD EPYC).", "LAK single point with a core hole, and its absorption at that density, in VASP, 2 runs (170 to 171 atoms): 1,994 to 3,515 s each on 16 vCPUs (AMD EPYC, Intel Xeon).", "LAK ground state, with core levels and field gradients, in VASP, 2 runs (170 to 171 atoms): 622 to 947 s each on 16 vCPUs (AMD EPYC, Intel Xeon)."]}